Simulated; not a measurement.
{"formula": "Ba3SiI2", "space_group": "Fddd", "property": "Bader charges", "method": {"name": "r²SCAN+rVV10, with Bader's analysis of the density", "program": "our DFT code", "known_error": "In our tests on over 100 crystals, our DFT code's and VASP's mean charges of an element differed by 0.01 e in the median, and by about 0.3 e at most, in perchlorates, where our DFT code's match a calculation with all the electrons."}, "notes": ["A Bader charge is not an oxidation state: in a salt it's usually smaller, and in an alloy it also counts how the atoms share the space.", "Our own script averages the atoms' charges, and gives any maximum of the density on a bond between two like atoms of a non-metal or metalloid to those atoms.", "The values leave out spin–orbit coupling."], "caution": "The crystal's structure or ground state is in some doubt; see the notes after the results.", "values": {"mean_charges_e": {"Ba": 1.29, "Si": -2.16, "I": -0.85}, "mean_basin_volumes_Å3": {"Ba": 31.9, "Si": 53.3, "I": 55.6}}, "structure": {"origin_choice": 2, "cell": {"a": 10.042, "b": 14.042, "c": 29.523}, "sites": [["Ba", "16e", 0.3347, 0.125, 0.125], ["Ba", "32h", 0.1099, 0.357, 0.2158], ["Si", "16g", 0.125, 0.125, 0.0408], ["I", "16g", 0.125, 0.125, 0.3789], ["I", "16g", 0.125, 0.125, 0.5479]], "relaxed_in": "r²SCAN+rVV10", "starting_structure": "a measured one from the Crystallography Open Database"}, "ground_state": {"method": "r²SCAN+rVV10", "program": "our DFT code", "energy_above_hull_meV_per_atom": 0, "magnetic_order": "none"}, "notes_on_the_results": {"notes": ["The remaining notes are on the crystal's structure and ground state.", "The ground state's band edges weren't searched for again with spin–orbit coupling, so its gap with that may be too wide.", "In r²SCAN+rVV10, a gap as narrow as this crystal's is often half the real one, or less."]}, "run_times": {"this_property": ["Our DFT code, r²SCAN+rVV10 single point with Bader charges (24 atoms, 48 k-points): 37 s on 16 vCPUs (AMD EPYC)."]}}